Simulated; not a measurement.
{"formula": "MoN2", "space_group": "P-6m2", "property": "Seebeck coefficient against doping and temperature", "of": {"carriers": "holes"}, "method": {"name": "Boltzmann equation at a constant relaxation time, on HSE06's bands with spin–orbit coupling, as our own script fitted them to its levels and r²SCAN's", "program": "The DFT code and BoltzTraP2 26.3.1", "known_error": "In our tests on 16 doped crystals with gaps under 1 eV in r²SCAN, it missed 66 measured coefficients by 20 μV/K in the median, and nine in ten by under 70."}, "notes": ["BoltzTraP2 interpolated the bands from 247 k-points that symmetry leaves distinct, and misses further points near the edges by about 1 meV.", "Each mass is that of one parabolic band with as many holes and the same conductivity or Seebeck coefficient.", "The values without an axis are for grains of all orientations side by side.", "While one sign of carrier conducts, the coefficient depends on how the relaxation time changes with energy, and not on its length. The second set of values has scattering in proportion to the density of states, which in doped crystals missed measurements by more, nearly always falling short, and sometimes had the wrong sign.", "Doping only moves the Fermi level in the static crystal's bands, which is crude at 10²¹ per cm³. Phonon drag and polarons are left out, and whether the crystal can be so doped or so heated isn't calculated."], "caution": "Some of these results are doubtful; see the notes after them.", "structure": {"cell": {"a": 2.906, "c": 3.876}, "sites": [["Mo", "1a", 0, 0, 0], ["N", "2h", "1/3", "2/3", 0.3205]], "relaxed_in": "r²SCAN", "starting_structure": "a calculated one from the Open Quantum Materials Database"}, "values": {"net_doping_per_cm3": [1e+18, 1e+19, 1e+20, 1e+21], "seebeck_coefficient_microvolt_per_K": {"300 K": [361, 175, 69, null], "600 K": [468, 277, 128, null], "900 K": [539, 346, 176, null]}, "seebeck_coefficient_with_scattering_by_density_of_states_microvolt_per_K": {"300 K": [310, 129, 21, null], "600 K": [395, 203, 58, null], "900 K": [453, 259, 96, null]}, "seebeck_coefficient_by_axis_microvolt_per_K": {"a": {"300 K": [362, 176, 69, null], "600 K": [469, 277, 127, null], "900 K": [538, 346, 176, null]}, "c": {"300 K": [359, 174, 70, null], "600 K": [468, 276, 128, null], "900 K": [541, 347, 177, null]}}, "conductivity_over_relaxation_time_1e18_per_ohm_m_s": {"300 K": [0.079, 0.78, 7.0, null], "600 K": [0.074, 0.73, 6.8, null], "900 K": [0.07, 0.69, 6.5, null]}, "conductivity_over_relaxation_time_by_axis_1e18_per_ohm_m_s": {"a": {"300 K": [0.073, 0.72, 6.5, null], "600 K": [0.069, 0.68, 6.3, null], "900 K": [0.065, 0.64, 6.1, null]}, "c": {"300 K": [0.09, 0.89, 7.9, null], "600 K": [0.084, 0.83, 7.7, null], "900 K": [0.079, 0.78, 7.4, null]}}, "undoped_seebeck_coefficient_microvolt_per_K": {"600 K": 167, "900 K": 115}, "undoped_seebeck_coefficient_with_scattering_by_density_of_states_microvolt_per_K": {"600 K": 740, "900 K": 509}, "undoped_seebeck_coefficient_by_axis_microvolt_per_K": {"a": {"600 K": -55, "900 K": -48}, "c": {"600 K": 787, "900 K": 564}}, "undoped_conductivity_over_relaxation_time_1e18_per_ohm_m_s": {"600 K": 5.2e-05, "900 K": 0.0045}, "undoped_conductivity_over_relaxation_time_by_axis_1e18_per_ohm_m_s": {"a": {"600 K": 5.7e-05, "900 K": 0.0049}, "c": {"600 K": 4.1e-05, "900 K": 0.0035}}, "undoped_carriers_of_each_sign_per_cm3": {"600 K": 420000000000000.0, "900 K": 3.8e+16}, "fermi_level_below_the_valence_band_top_eV": {"300 K": [-0.04, 0.03, 0.19, null], "600 K": [-0.14, -0.02, 0.17, null], "900 K": [-0.28, -0.09, 0.13, null]}, "conductivity_mass_in_electron_masses": {"300 K": [0.36, 0.36, 0.4, null], "600 K": [0.38, 0.38, 0.42, null], "900 K": [0.41, 0.41, 0.43, null]}, "seebeck_mass_in_electron_masses": {"300 K": [0.36, 0.36, 0.51, null], "600 K": [0.41, 0.42, 0.53, null], "900 K": [0.48, 0.49, 0.56, null]}, "highest_power_factor_over_relaxation_time_1e10_W_per_m_K2_s": {"300 K": 3.5, "600 K": 12, "900 K": 26}, "doping_at_that_power_factor_per_cm3": {"300 K": 1e+20, "600 K": 2e+20, "900 K": 8e+20}, "seebeck_coefficient_at_that_power_factor_microvolt_per_K": {"300 K": 59, "600 K": 93, "900 K": 79}, "with_a_coefficient_of_at_least_100_microvolt_per_K": {"highest_power_factor_over_relaxation_time_1e10_W_per_m_K2_s": {"300 K": 2.7, "600 K": 12, "900 K": 24}, "doping_at_that_power_factor_per_cm3": {"300 K": 4e+19, "600 K": 2e+20, "900 K": 4e+20}, "seebeck_coefficient_at_that_power_factor_microvolt_per_K": {"300 K": 100, "600 K": 101, "900 K": 101}}, "gap_of_these_bands_eV": 1.17}, "ground_state": {"method": "r²SCAN", "program": "dft", "energy_above_hull_meV_per_atom": 41, "magnetic_order": "none"}, "notes_on_the_results": {"notes": ["The bands are r²SCAN's, corrected by a fit to HSE06's own levels at 80 k-points. Near the edges the fit misses a point that is left out of it by about 7 meV, on average.", "The bands have a gap of 1.17 eV, against a gap of 0.99 eV in r²SCAN with spin–orbit coupling.", "Within 0.3 eV of their top, the valence bands have maxima at H (2 valleys, with one spin) and at H (2 valleys, with one spin, 0.15 eV lower). Valleys with a barrier of under 15 meV between them count as one. Where the coupling parts the spins, a valley that is named for a point may lie beside it.", "The undoped values hang on the gap, and the coefficient above all on the assumption that electrons and holes have the same relaxation time. At 600 and 900 K they hold only for a perfect crystal, since a real one's defects can outnumber so few carriers. At 600 K the coefficient can be tens of μV/K off, since the sums count no state over 18 kT from the Fermi level. At 300 K the gap is too wide for the sums to give them.", "A null Seebeck coefficient at one doping is where the Fermi level would lie over 0.5 eV beyond the gap, which wasn't calculated.", "The highest power factor is sought among the dopings of 10¹⁷ to 10²¹ per cm³ that give the coefficient the carriers' own sign, and leave the Fermi level within 0.5 eV of the gap. At 900 K it is still rising at one of those limits. At 300, 600 and 900 K its coefficient is under 100 μV/K in size, so the carriers' own conduction of heat would leave a poor thermoelectric.", "The remaining notes are on the crystal's structure and ground state.", "Another structure of this formula, one built by analogy in space group P6_3/mmc, lies 10 meV per atom below the crystal.", "At its size, the gap in r²SCAN is typically 20 to 40% too narrow, by our tests, and can be under half the real one."]}, "run_times": {"this_property": ["r²SCAN+SOC single point with band energies, 6 runs (3 atoms, 384 k-points): from 6 s (bands at 4 k-points) to 14 s (bands at 134 k-points) on 4 vCPUs (AMD EPYC), summing to 56 s.", "Gaussian-process model of a hybrid's correction to the bands, 3 runs: 1 s each on 4 vCPUs (AMD EPYC), summing to 3 s.", "HSE06+SOC single point with band energies, 2 runs (3 atoms, 294 k-points, light settings): 23 s (bands at 28 k-points) and 27 s (bands at 20 k-points) on 16 vCPUs (AMD EPYC).", "BoltzTraP2, band interpolation and Boltzmann transport (3 atoms, 6 bands, 247 irreducible k-points): 11 s on 4 vCPUs (AMD EPYC).", "BoltzTraP2, band interpolation and search for valleys (3 atoms, 6 bands, 247 irreducible k-points): 7 s on 4 vCPUs (AMD EPYC).", "Together these used 18 vCPU-minutes."]}}